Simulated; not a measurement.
{"material": "ZrO2 with Si on 3.12% of the cation sites and uncompensated vacancies on 3.12% of the O sites, stress-free", "wanted": "its permittivity, stiffness and piezoelectric constants", "series": ["ZrO2 with 1 Si on cation sites and n uncompensated anion vacancies, in a cell of 32 formula units, stress-free: the number n changes", "Fluorite oxides with 1 Si on cation sites and 2 uncompensated anion vacancies, in a cell of 32 formula units, stress-free: the host changes", "ZrO2 with 1 X on cation sites and 2 uncompensated anion vacancies, in a cell of 32 formula units, stress-free: the element X changes", "ZrO2 with n Si on cation sites and 2 uncompensated anion vacancies, in a cell of 32 formula units, stress-free: the number n changes"], "method": "Plane-wave PAW DFT in our DFT code, at 0 K, in a neutral periodic cell of 32 formula units, Zr31SiO62, with a smooth cutoff centred at 570 eV (510 in HSE06). Structures were searched with the learned potential PET-MAD, and relaxed on the forces of r²SCAN+rVV10. The cations are in one fixed quasi-random arrangement. Vacancies and guest anions are on the lowest sites that a search of each stress-free phase found. The search for the tetragonal phase leans against forms in which Hf and Zr lose their eighth bond, so such a form can lie lower. The cell's edges are relaxed and its angles held, but for the monoclinic one. Values in r²SCAN, PBEsol, LDA and HSE06 are each relaxed again in that functional, on its own lattice. Gaps are between the last filled and the first empty level on four k-points that include Γ, after a search for lower electronic states. Optical permittivities and Born charges are by perturbation theory, on k-points that our DFT code refines. The ions' harmonic response, the stiffness and the Berry phases are by finite differences on the k-point (¼, ¼, ¼), and in HSE06 on those four points.", "definitions": "Permittivities are relative and at fixed strain, stiffnesses are at fixed field, and piezoelectric constants are the proper ones. All are those of one domain, with no part from moving walls, hopping defects or a change of phase. Axes 1, 2 and 3 are x, y and z, which lie along or near each cell's a, b and c. In the polar phase a is the long axis, and c points along the polarisation as counted from the fluorite structure. The tetragonal phase has a cell like the fluorite's, and its fourfold axis is that of its largest shift, which is usually a. d33f is along c, with the plane across it clamped. A mean is a third of the trace. The effective polar frequency is that at which one vibration with all the Born charges' strength would give the ions' part of the permittivity. The shifts are means along axis 3, for a field or a strain along it, and linearity is tested only there. Coordinations are Hoppe's effective ones.", "known_errors": ["Mean errors of r²SCAN+rVV10 against measurements at room temperature, with marks that were set beforehand: monoclinic and polar fluorites' static permittivity, 17% on 4 values (mark 25%); bulk yttria-stabilised zirconia's static permittivity, 21% on 4 values (mark 20%) and 44% on 1 change with doping, which misses; doped tetragonal and cubic films' static permittivity, 41% on 6 values (mark 25%), which misses; yttria-stabilised zirconia's optical permittivity, 9% on 1 value (mark 10%).", "For HfO2 and its alloys alone, the sizes were off by these amounts: static permittivity −31 to +145% (8 values).", "For ZrO2 and its alloys alone, the sizes were off by these amounts: static permittivity −11 to +27% (6 values); optical permittivity +9% (1 value).", "Laboratories differ by up to about half on these permittivities. Stiffnesses, piezoelectric constants, strained films and uncompensated vacancies weren't checked against measurements.", "Against denser k-meshes, in one or two doped cells, the semilocal permittivities, stiffnesses and e33 moved by 0.2% at most, and the shears' e by under 2%, but the one k-point splits tetragonal HfO2's two equal principal values by up to 6%.", "In 16 polar cells VASP, along our DFT code's patterns of shifts, differed on average by 2.9% in the ions' part of ε33, 3.7% in e33 and 0.6% in C33.", "In 3 doped hafnias, the standard deviation between two or three quasi-random arrangements was 0 to 2% in the monoclinic phase's mean static permittivity, 1 to 5% in the polar one's, 18 to 39% in the tetragonal one's and 7 to 43% in e33.", "In 5 doped zirconias, the standard deviation between two or three quasi-random arrangements was 0 to 1% in the monoclinic phase's mean static permittivity, 1 to 10% in the polar one's, 2 to 7% in the tetragonal one's and 3 to 32% in e33."], "phases": {"polar orthorhombic (Pca2₁)": {"mean_static_permittivity": {"r²SCAN+rVV10": 25.7, "r²SCAN": 26.7, "PBEsol": 26.8, "LDA": 25.3, "HSE06": 25.8}, "static_permittivity_11_22_33": {"r²SCAN+rVV10": [21.5, 27.3, 28.2], "r²SCAN": [22.1, 29.2, 28.9], "PBEsol": [22.8, 28.6, 28.9], "LDA": [21.6, 26.7, 27.5], "HSE06": [21.3, 28.5, 27.6]}, "mean_optical_permittivity": {"r²SCAN+rVV10": 5.51, "r²SCAN": 5.48, "PBEsol": 6.2, "LDA": 6.27, "HSE06": 5.02}, "e33_C_per_m2": {"r²SCAN+rVV10": -2.01, "r²SCAN": -1.77, "PBEsol": -1.92, "LDA": -2.18, "HSE06": -1.61}, "e31_C_per_m2": {"r²SCAN+rVV10": -1.37, "r²SCAN": -1.49, "PBEsol": -1.25, "LDA": -0.96, "HSE06": -1.55}, "e32_C_per_m2": {"r²SCAN+rVV10": -1.51, "r²SCAN": -1.36, "PBEsol": -1.46, "LDA": -1.45, "HSE06": -1.21}, "e15_C_per_m2": {"r²SCAN+rVV10": -0.19, "r²SCAN": -0.22, "PBEsol": -0.2, "LDA": -0.12, "HSE06": -0.24}, "e24_C_per_m2": {"r²SCAN+rVV10": 0.87, "r²SCAN": 1.01, "PBEsol": 0.85, "LDA": 0.84, "HSE06": 1.01}, "d33_pm_per_V": {"r²SCAN+rVV10": -4.7, "r²SCAN": -3.8, "PBEsol": -4.7, "LDA": -5.9, "HSE06": -3.2}, "d31_pm_per_V": {"r²SCAN+rVV10": -1.7, "r²SCAN": -2.8, "PBEsol": -1.3, "LDA": 0.3, "HSE06": -3.4}, "d32_pm_per_V": {"r²SCAN+rVV10": -1.8, "r²SCAN": -1.3, "PBEsol": -1.9, "LDA": -1.9, "HSE06": -0.9}, "d15_pm_per_V": {"r²SCAN+rVV10": -2.4, "r²SCAN": -3.1, "PBEsol": -2.6, "LDA": -1.4, "HSE06": -3.3}, "d24_pm_per_V": {"r²SCAN+rVV10": 10.6, "r²SCAN": 13.3, "PBEsol": 10.7, "LDA": 10.0, "HSE06": 13.5}, "d33f_pm_per_V": {"r²SCAN+rVV10": -5.86, "r²SCAN": -5.08, "PBEsol": -5.81, "LDA": -6.49, "HSE06": -4.42}, "C11_C22_C33_GPa": {"r²SCAN+rVV10": [353, 372, 343], "r²SCAN": [333, 365, 349], "PBEsol": [345, 362, 331], "LDA": [378, 379, 336], "HSE06": [329, 375, 366]}, "C23_C13_C12_GPa": {"r²SCAN+rVV10": [126, 109, 144], "r²SCAN": [124, 101, 131], "PBEsol": [125, 111, 145], "LDA": [132, 127, 164], "HSE06": [126, 97, 127]}, "C44_C55_C66_GPa": {"r²SCAN+rVV10": [84, 79, 113], "r²SCAN": [80, 73, 103], "PBEsol": [80, 76, 111], "LDA": [85, 84, 121], "HSE06": [82, 71, 100]}, "Hill_bulk_and_shear_moduli_GPa": {"r²SCAN+rVV10": [202, 100], "r²SCAN": [194, 95], "PBEsol": [199, 95], "LDA": [214, 101], "HSE06": [194, 96]}, "gap_eV": {"r²SCAN+rVV10": 1.25, "r²SCAN": 1.26, "PBEsol": 0.93, "LDA": 0.87, "HSE06": 1.91}, "lattice_constants_A": {"r²SCAN+rVV10": [5.268, 5.045, 5.044], "r²SCAN": [5.284, 5.055, 5.058], "PBEsol": [5.252, 5.035, 5.031], "LDA": [5.208, 5.001, 4.991], "HSE06": [5.266, 5.04, 5.047]}, "what_explains_them_in_r²SCAN+rVV10": {"volume_per_cation_site_A3": 33.51, "density_g_per_cm3": 5.958, "by_element": {"Si": {"coordination": 5.5, "bond_A": 1.81, "bader_charge_e": 3.3, "mean_born_charge_e": 4.38, "shift_against_O_pm_per_MV_per_cm": 0.53, "shift_against_O_pm_per_percent_of_strain": -0.2}, "Zr": {"coordination": 6.4, "bond_A": 2.141, "bader_charge_e": 2.61, "mean_born_charge_e": 5.25, "shift_against_O_pm_per_MV_per_cm": 0.96, "shift_against_O_pm_per_percent_of_strain": -1.42}, "O": {"coordination": 3.3, "bond_A": 2.118, "bader_charge_e": -1.36, "mean_born_charge_e": -2.7}}, "largest_shear_stress_that_the_held_shape_leaves_GPa": 1.3, "anions'_mean_polar_shift_A": 0.28, "vacancies'_and_guest_anions'_sites": [{"what": "anion vacancy", "bonded_sites": ["Zr", "Zr", "Zr", "Zr"], "nearest_dopant_A": 5.4, "nearest_vacancy_A": 6.0}, {"what": "anion vacancy", "bonded_sites": ["Si", "Zr", "Zr", "Zr"], "nearest_dopant_A": 2.2, "nearest_vacancy_A": 6.0}], "effective_polar_frequency_per_cm": 306, "ions'_part_of_the_permittivity_33": {"linear": 22.8, "between fields of ±1 MV/cm": 22.8}, "with_the_ions_clamped": {"e33_C_per_m2": 0.61, "C33_GPa": 414}, "ions'_part_of_e33_C_per_m2": {"linear": -2.62, "between strains of ±0.5%": -2.62}}}, "tetragonal (P4₂/nmc)": {"mean_static_permittivity": {"r²SCAN+rVV10": 39.7, "r²SCAN": 45.2, "PBEsol": 41.8, "LDA": 33.7, "HSE06": 42.7}, "static_permittivity's_principal_values": {"r²SCAN+rVV10": [20.7, 48.8, 49.7], "r²SCAN": [20.5, 57.0, 58.1], "PBEsol": [22.7, 50.7, 51.9], "LDA": [25.0, 37.7, 38.4], "HSE06": [20.8, 52.9, 54.2]}, "mean_optical_permittivity": {"r²SCAN+rVV10": 5.46, "r²SCAN": 5.43, "PBEsol": 6.03, "LDA": 6.1, "HSE06": 5.04}, "Hill_bulk_and_shear_moduli_GPa": {"r²SCAN+rVV10": [195, 71]}, "gap_eV": {"r²SCAN+rVV10": 1.44, "r²SCAN": 1.44, "PBEsol": 1.13, "LDA": 1.08, "HSE06": 2.11}, "lattice_constants_A": {"r²SCAN+rVV10": [5.168, 5.071, 5.072], "r²SCAN": [5.194, 5.08, 5.081], "PBEsol": [5.142, 5.059, 5.06], "LDA": [5.066, 5.027, 5.028], "HSE06": [5.169, 5.063, 5.064]}, "share_of_Hf_and_Zr_with_eight_bonds_of_those_that_vacancies_allow": {"r²SCAN+rVV10": 0.99, "r²SCAN": 0.99, "PBEsol": 0.99, "LDA": 0.99, "HSE06": 0.99}, "what_explains_them_in_r²SCAN+rVV10": {"volume_per_cation_site_A3": 33.23, "density_g_per_cm3": 6.009, "by_element": {"Si": {"coordination": 4.0, "bond_A": 1.673, "bader_charge_e": 3.3, "mean_born_charge_e": 3.7, "shift_against_O_pm_per_MV_per_cm": -0.12}, "Zr": {"coordination": 6.5, "bond_A": 2.153, "bader_charge_e": 2.62, "mean_born_charge_e": 5.34, "shift_against_O_pm_per_MV_per_cm": 1.76}, "O": {"coordination": 3.2, "bond_A": 2.12, "bader_charge_e": -1.36, "mean_born_charge_e": -2.73}}, "largest_shear_stress_that_the_held_shape_leaves_GPa": 0.3, "anions'_mean_tetragonal_shift_along_a_b_c_A": [0.26, 0.07, 0.07], "vacancies'_and_guest_anions'_sites": [{"what": "anion vacancy", "bonded_sites": ["Zr", "Zr", "Zr", "Zr"], "nearest_dopant_A": 4.1, "nearest_vacancy_A": 6.0}, {"what": "anion vacancy", "bonded_sites": ["Zr", "Zr", "Zr", "Zr"], "nearest_dopant_A": 4.1, "nearest_vacancy_A": 6.0}], "effective_polar_frequency_per_cm": 236, "ions'_part_of_the_permittivity_33": {"linear": 44.0, "between fields of ±1 MV/cm": 44.0}}}, "monoclinic (P2₁/c)": {"mean_static_permittivity": {"r²SCAN+rVV10": 20.3, "r²SCAN": 20.5, "PBEsol": 21.3, "LDA": 20.3, "HSE06": 19.6}, "static_permittivity's_principal_values": {"r²SCAN+rVV10": [17.2, 20.4, 23.2], "r²SCAN": [17.4, 20.5, 23.7], "PBEsol": [18.3, 21.4, 24.3], "LDA": [17.4, 20.4, 22.9], "HSE06": [16.7, 19.4, 22.6]}, "mean_optical_permittivity": {"r²SCAN+rVV10": 5.31, "r²SCAN": 5.25, "PBEsol": 5.84, "LDA": 5.87, "HSE06": 4.82}, "Hill_bulk_and_shear_moduli_GPa": {"r²SCAN+rVV10": [159, 84]}, "gap_eV": {"r²SCAN+rVV10": 1.03, "r²SCAN": 1.06, "PBEsol": 0.79, "LDA": 0.75, "HSE06": 1.63}, "lattice_constants_A": {"r²SCAN+rVV10": [5.297, 5.132, 5.209], "r²SCAN": [5.338, 5.16, 5.2], "PBEsol": [5.294, 5.127, 5.192], "LDA": [5.235, 5.081, 5.166], "HSE06": [5.329, 5.157, 5.173]}, "what_explains_them_in_r²SCAN+rVV10": {"angles_deg": [90.0, 90.0, 99.2], "volume_per_cation_site_A3": 34.95, "density_g_per_cm3": 5.714, "by_element": {"Si": {"coordination": 3.0, "bond_A": 1.722, "bader_charge_e": 1.9, "mean_born_charge_e": 3.36, "shift_against_O_pm_per_MV_per_cm": 0.34}, "Zr": {"coordination": 6.5, "bond_A": 2.137, "bader_charge_e": 2.64, "mean_born_charge_e": 5.26, "shift_against_O_pm_per_MV_per_cm": 0.57}, "O": {"coordination": 3.3, "bond_A": 2.122, "bader_charge_e": -1.35, "mean_born_charge_e": -2.68}}, "largest_shear_stress_that_the_held_shape_leaves_GPa": 1.3, "vacancies'_and_guest_anions'_sites": [{"what": "anion vacancy", "bonded_sites": ["Si", "Zr", "Zr", "Zr"], "nearest_dopant_A": 2.2, "nearest_vacancy_A": 2.6}, {"what": "anion vacancy", "bonded_sites": ["Si", "Zr", "Zr", "Zr"], "nearest_dopant_A": 2.2, "nearest_vacancy_A": 2.6}], "effective_polar_frequency_per_cm": 351, "ions'_part_of_the_permittivity_33": {"linear": 15.3, "between fields of ±1 MV/cm": 15.4}}}}, "changes": {"from": "ZrO2 with Si on 3.12% of the cation sites, stress-free", "the polar phase's mean static permittivity": {"r²SCAN+rVV10": -0.4, "r²SCAN": -0.1, "PBEsol": -1.2, "LDA": -0.3, "HSE06": 0.2, "methods_agree_on_the_sign": "too close to tell"}, "the polar phase's e33, in C/m²": {"r²SCAN+rVV10": -0.18, "r²SCAN": -0.09, "PBEsol": -0.26, "LDA": -0.32, "HSE06": -0.01, "methods_agree_on_the_sign": "too close to tell"}, "the polar phase's d33 with its plane clamped, in pm/V": {"r²SCAN+rVV10": -0.9, "r²SCAN": -0.57, "PBEsol": -1.23, "LDA": -1.53, "HSE06": -0.26, "methods_agree_on_the_sign": "yes"}, "the tetragonal phase's mean static permittivity": {"r²SCAN+rVV10": -2.0, "r²SCAN": -2.9, "PBEsol": -1.8, "LDA": -0.3, "HSE06": -2.6, "methods_agree_on_the_sign": "too close to tell"}, "the monoclinic phase's mean static permittivity": {"r²SCAN+rVV10": 1.1, "r²SCAN": 1.0, "PBEsol": 1.2, "LDA": 0.4, "HSE06": 0.8, "methods_agree_on_the_sign": "yes"}}, "r²SCAN+rVV10_structure_of_the_polar_phase": {"cell_A": [[10.536, 0.0, 0.0], [0.0, 10.09, 0.0], [0.0, 0.0, 10.088]], "fractional_positions": {"Si": "0.9702 0.0084 0.9872", "Zr": "0.9827 0.9889 0.5055; 0.0147 0.7673 0.7679; 0.0236 0.7603 0.2449; 0.9838 0.4922 0.0035; 0.9883 0.4987 0.4951; 0.0143 0.2588 0.7480; 0.0182 0.2488 0.2443; 0.7627 0.9918 0.7549; 0.7767 0.9936 0.2418; 0.7300 0.7480 0.9901; 0.7345 0.7616 0.5008; 0.7664 0.4917 0.7449; 0.7656 0.4896 0.2568; 0.7339 0.2604 0.9991; 0.7414 0.2586 0.4959; 0.4865 0.9912 0.9992; 0.4858 0.9913 0.4986; 0.5080 0.7582 0.7475; 0.5200 0.7568 0.2521; 0.4819 0.4867 0.0026; 0.4848 0.4916 0.4991; 0.5151 0.2605 0.7461; 0.5171 0.2562 0.2514; 0.2649 0.9962 0.7539; 0.2666 0.9828 0.2508; 0.2393 0.7605 0.0107; 0.2309 0.7586 0.5072; 0.2621 0.4950 0.7524; 0.2636 0.4882 0.2511; 0.2334 0.2509 0.9977; 0.2328 0.2565 0.4995", "O": "0.8639 0.8682 0.8904; 0.8814 0.8551 0.6323; 0.8681 0.8559 0.3710; 0.9409 0.9026 0.1240; 0.9270 0.5980 0.8277; 0.8161 0.5920 0.5688; 0.9353 0.5840 0.3160; 0.8217 0.5978 0.0762; 0.8655 0.3580 0.8721; 0.8868 0.3563 0.6142; 0.8825 0.3544 0.1289; 0.9390 0.0888 0.8336; 0.8197 0.0917 0.5807; 0.9282 0.1013 0.3373; 0.8240 0.0877 0.0537; 0.6105 0.8914 0.8719; 0.6323 0.8967 0.6248; 0.6196 0.8975 0.3723; 0.6502 0.8861 0.1218; 0.6800 0.6595 0.8136; 0.5644 0.6626 0.5671; 0.6836 0.6597 0.3233; 0.5649 0.6570 0.0678; 0.6150 0.3948 0.8729; 0.6361 0.3941 0.6222; 0.6183 0.3921 0.3747; 0.6331 0.3942 0.1235; 0.6836 0.1620 0.8177; 0.5671 0.1630 0.5615; 0.6929 0.1629 0.3097; 0.5700 0.1568 0.0697; 0.3611 0.8597 0.8747; 0.3807 0.8588 0.6256; 0.3678 0.8498 0.3762; 0.3927 0.8554 0.1241; 0.4307 0.5909 0.8229; 0.3183 0.5934 0.5740; 0.4343 0.5865 0.3169; 0.3149 0.5856 0.0739; 0.3629 0.3559 0.8753; 0.3837 0.3587 0.6249; 0.3648 0.3554 0.3756; 0.3833 0.3480 0.1250; 0.4351 0.0925 0.8194; 0.3176 0.0905 0.5702; 0.4382 0.0857 0.3152; 0.3127 0.0816 0.0640; 0.0991 0.9101 0.9113; 0.1304 0.8979 0.6373; 0.1186 0.8974 0.3740; 0.1806 0.6686 0.8214; 0.0634 0.6661 0.5787; 0.1796 0.6480 0.3357; 0.0705 0.6597 0.0714; 0.1119 0.3969 0.8729; 0.1355 0.3951 0.6230; 0.1084 0.3840 0.3725; 0.1333 0.3844 0.1211; 0.1850 0.1671 0.8135; 0.0678 0.1569 0.5725; 0.1862 0.1566 0.3151; 0.0608 0.1333 0.0610"}}, "run_times": ["one phase's search with PET-MAD, and its r²SCAN+rVV10 relaxations in our DFT code, 3 runs (96 atoms): 187 to 221 s each on 4 vCPUs (AMD EPYC).", "one phase's search with PET-MAD, and its r²SCAN+rVV10 relaxations in our DFT code, 3 runs (96 atoms): 170 to 353 s each on 8 vCPUs (AMD EPYC).", "r²SCAN+rVV10 single points in our DFT code with a vacancy on each distinct site, and relaxations with steps from PET-MAD, 6 runs (94 to 95 atoms): 1,213 to 2,096 s each on 8 vCPUs (AMD EPYC).", "r²SCAN+rVV10 relaxations and responses to fields and strains, for 3 phases, in our DFT code (94 atoms): 264 s on one H200.", "the phases relaxed again in r²SCAN, in our DFT code, with steps from PET-MAD (94 atoms): 384 s on 8 vCPUs (AMD EPYC).", "r²SCAN relaxations and responses to fields and strains, for 3 phases, in our DFT code (94 atoms): 132 s on one H100.", "the phases relaxed again in PBEsol, in our DFT code, with steps from PET-MAD (94 atoms): 315 s on 8 vCPUs (AMD EPYC).", "PBEsol relaxations and responses to fields and strains, for 3 phases, in our DFT code (94 atoms): 101 s on one H200.", "the phases relaxed again in LDA, in our DFT code, with steps from PET-MAD (94 atoms): 338 s on 8 vCPUs (AMD EPYC).", "LDA relaxations and responses to fields and strains, for 3 phases, in our DFT code (94 atoms): 81 s on one H200.", "HSE06 relaxations and responses to fields and strains, for 3 phases, in our DFT code (94 atoms): 383 s on one H200."]}